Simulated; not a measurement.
{"series": "the N vacancy in a stack of Si₄O₅N₂ on Si(001), by its depth at interface 2, Si(001) under Si₄O₅N₂", "what_changes": "its depth, and with it the local bonds and strain, and the potential of any built-in field, which in a glass is an accident of this small cell", "about": "These values are gathered from the members' own records, and the series may have further members that aren't given here. A pair of members is compared in the methods that have both. The methods disagree on it if two put it in opposite orders, each by more than any stated margin, and it's otherwise too close to tell if one is within that margin. Signs are counted likewise. A percentage is null where the mean size is within the margin. Agreement between methods doesn't show that they're right.", "quantities": [{"quantity": "the level +1/0, in eV over the valence edge of Si", "methods_and_checks": ["Plane-wave PAW DFT, with waves that fade out about a cutoff of 510 eV and end at 561, the one k-point (¼, ¼, ¼) and 0.01 eV of Gaussian smearing. The meta-GGA r²SCAN and the screened hybrid HSE06 each relaxed all the atoms, at a fixed lattice. Each cell is a periodic stack of 200 to 350 atoms or so, and a charge's images are corrected for in a model of layered dielectrics. Each charge has the lowest form that a search found near that site with the charge kept at the defect. Where a level lies outside the stack's gap, one of its charges is only metastable, and may lie several eV over a form that gives its carrier to the bands. A layer's band edges are calculated apart, in the same functional on a k-mesh, and lined up by the potential at its inner atoms. They are the bulk material's, and lack a thin layer's confinement, though a monolayer's are those of the lone sheet. A crystal's have r²SCAN's shift from spin–orbit coupling, which nothing else has, and a glass's lie in the tails of its bands. Against 10 measured levels of dangling bonds at Si and SiC under SiO₂, HSE06 was 0.58 eV off on average (28% of the gap). That failed our check, as it did no better between like cases than predicting no change. On Si its +1/0 levels were on average 0.31 eV too low (28%), and its 0/−1 levels 0.13 eV too high (12%). On SiC those of a C adatom over a second-layer C, which may not be the measured centre, were 2.01 eV too high (62%). Against 46 measured levels of main-group defects in bulk crystals, placed in the middle of such stacks' channels, HSE06 gave a value for 43, and was 0.13 eV off on average (7% of the gap). That missed our marks, but beat predicting no change between like cases. Against 24 measured levels of transition metals placed likewise, HSE06 was 0.18 eV off on average (13% of the gap). That passed our check. Against 9 measured levels in insulators, which are less surely assigned, HSE06 gave a value for 7, and was 0.54 eV off on average (8% of the insulator's calculated gap), mostly too low. That missed our marks, but beat predicting no change between like cases. Against 36 measured valence offsets at insulators, HSE06 was 0.73 eV off on average (36% of their size), mostly too low. That missed our marks, but beat predicting no change between like cases. HSE06's isotropic hyperfine couplings were a median of 22% from 9 measured ones. That missed our marks, but beat predicting no change between like cases."], "members": [{"member": "3.7 Å into the amorphous Si₄O₅N₂ from interface 2, Si(001) under Si₄O₅N₂ (at N138, which was bonded to three Si)", "note": "In HSE06 these two charges are never the lowest together. In HSE06's charge +1 a neighbouring O has moved into the vacant site and left its own, which makes another defect. So a level between such a charge and another joins two different defects.", "HSE06": 1.88, "HISS": 2.19, "TASK": 1.72, "r²SCAN": 1.55}, {"member": "3.0 Å into the amorphous Si₄O₅N₂ from interface 2, Si(001) under Si₄O₅N₂ (at N141, which was bonded to three Si)", "note": "In HSE06's charge +1, 0 and −1 a neighbouring O has moved into the vacant site and left its own, which makes another defect. In HSE06's charge 0 and −1 the defect's rebonding has left Si5 short of a bond, about 4 Å away and 0.8 Å into the Si from interface 2, Si(001) under Si₄O₅N₂. In charge 0 an unpaired electron is centred there. A carrier on such an atom counts as staying at the defect, but the place given and the model of the images don't follow it there. ", "HSE06": 0.57, "HISS": 0.75, "TASK": 0.07, "r²SCAN": 0.2}, {"member": "1.9 Å into the amorphous Si₄O₅N₂ from interface 2, Si(001) under Si₄O₅N₂ (at N123, which was bonded to three Si)", "note": "In HSE06 these two charges are never the lowest together. In HSE06's charge +1 a neighbouring O has moved into the vacant site and left its own, which makes another defect. So a level between such a charge and another joins two different defects. "}, {"member": "1.0 Å into the amorphous Si₄O₅N₂ from interface 2, Si(001) under Si₄O₅N₂ (at N137, which was bonded to three Si)", "note": "In HSE06's charge +1, 0 and −1 a neighbouring O has moved into the vacant site and left its own, which makes another defect.", "HSE06": 0.47, "HISS": 0.6, "TASK": 0.16, "r²SCAN": 0.21}, {"member": "0.1 Å into the amorphous Si₄O₅N₂ from interface 2, Si(001) under Si₄O₅N₂ (at N142, which was bonded to three Si)", "note": "In HSE06 these two charges are never the lowest together. In HSE06's charge +1 and 0 a neighbouring O has moved into the vacant site and left its own, which makes another defect. So a level between such a charge and another joins two different defects. In HSE06 these atoms have left their sites in the clean stack, by up to 2.9 Å: in charge −1, O121. The energies and levels of such a charge include that rearrangement.", "HSE06": 1.06, "HISS": 1.35, "TASK": 0.89, "r²SCAN": 0.76}]}, {"quantity": "the level +1/−1, in eV over the valence edge of Si", "methods_and_checks": ["Plane-wave PAW DFT, with waves that fade out about a cutoff of 510 eV and end at 561, the one k-point (¼, ¼, ¼) and 0.01 eV of Gaussian smearing. The meta-GGA r²SCAN and the screened hybrid HSE06 each relaxed all the atoms, at a fixed lattice. Each cell is a periodic stack of 200 to 350 atoms or so, and a charge's images are corrected for in a model of layered dielectrics. Each charge has the lowest form that a search found near that site with the charge kept at the defect. Where a level lies outside the stack's gap, one of its charges is only metastable, and may lie several eV over a form that gives its carrier to the bands. A layer's band edges are calculated apart, in the same functional on a k-mesh, and lined up by the potential at its inner atoms. They are the bulk material's, and lack a thin layer's confinement, though a monolayer's are those of the lone sheet. A crystal's have r²SCAN's shift from spin–orbit coupling, which nothing else has, and a glass's lie in the tails of its bands. Against 10 measured levels of dangling bonds at Si and SiC under SiO₂, HSE06 was 0.58 eV off on average (28% of the gap). That failed our check, as it did no better between like cases than predicting no change. On Si its +1/0 levels were on average 0.31 eV too low (28%), and its 0/−1 levels 0.13 eV too high (12%). On SiC those of a C adatom over a second-layer C, which may not be the measured centre, were 2.01 eV too high (62%). Against 46 measured levels of main-group defects in bulk crystals, placed in the middle of such stacks' channels, HSE06 gave a value for 43, and was 0.13 eV off on average (7% of the gap). That missed our marks, but beat predicting no change between like cases. Against 24 measured levels of transition metals placed likewise, HSE06 was 0.18 eV off on average (13% of the gap). That passed our check. Against 9 measured levels in insulators, which are less surely assigned, HSE06 gave a value for 7, and was 0.54 eV off on average (8% of the insulator's calculated gap), mostly too low. That missed our marks, but beat predicting no change between like cases. Against 36 measured valence offsets at insulators, HSE06 was 0.73 eV off on average (36% of their size), mostly too low. That missed our marks, but beat predicting no change between like cases. HSE06's isotropic hyperfine couplings were a median of 22% from 9 measured ones. That missed our marks, but beat predicting no change between like cases."], "members": [{"member": "3.7 Å into the amorphous Si₄O₅N₂ from interface 2, Si(001) under Si₄O₅N₂ (at N138, which was bonded to three Si)", "note": "In HSE06's charge +1 a neighbouring O has moved into the vacant site and left its own, which makes another defect. So a level between such a charge and another joins two different defects.", "HSE06": 1.36, "HISS": 1.64, "TASK": 1.25, "r²SCAN": 1.1}, {"member": "1.9 Å into the amorphous Si₄O₅N₂ from interface 2, Si(001) under Si₄O₅N₂ (at N123, which was bonded to three Si)", "note": "In HSE06's charge +1 a neighbouring O has moved into the vacant site and left its own, which makes another defect. So a level between such a charge and another joins two different defects. ", "HSE06": 1.62, "HISS": 1.94, "TASK": 1.37}, {"member": "0.1 Å into the amorphous Si₄O₅N₂ from interface 2, Si(001) under Si₄O₅N₂ (at N142, which was bonded to three Si)", "note": "In HSE06's charge +1 and 0 a neighbouring O has moved into the vacant site and left its own, which makes another defect. So a level between such a charge and another joins two different defects. In HSE06 these atoms have left their sites in the clean stack, by up to 2.9 Å: in charge −1, O121. The energies and levels of such a charge include that rearrangement.", "HSE06": 0.89, "HISS": 1.19, "TASK": 0.61, "r²SCAN": 0.62}]}, {"quantity": "the level 0/−1, in eV over the valence edge of Si", "methods_and_checks": ["Plane-wave PAW DFT, with waves that fade out about a cutoff of 510 eV and end at 561, the one k-point (¼, ¼, ¼) and 0.01 eV of Gaussian smearing. The meta-GGA r²SCAN and the screened hybrid HSE06 each relaxed all the atoms, at a fixed lattice. Each cell is a periodic stack of 200 to 350 atoms or so, and a charge's images are corrected for in a model of layered dielectrics. Each charge has the lowest form that a search found near that site with the charge kept at the defect. Where a level lies outside the stack's gap, one of its charges is only metastable, and may lie several eV over a form that gives its carrier to the bands. A layer's band edges are calculated apart, in the same functional on a k-mesh, and lined up by the potential at its inner atoms. They are the bulk material's, and lack a thin layer's confinement, though a monolayer's are those of the lone sheet. A crystal's have r²SCAN's shift from spin–orbit coupling, which nothing else has, and a glass's lie in the tails of its bands. Against 10 measured levels of dangling bonds at Si and SiC under SiO₂, HSE06 was 0.58 eV off on average (28% of the gap). That failed our check, as it did no better between like cases than predicting no change. On Si its +1/0 levels were on average 0.31 eV too low (28%), and its 0/−1 levels 0.13 eV too high (12%). On SiC those of a C adatom over a second-layer C, which may not be the measured centre, were 2.01 eV too high (62%). Against 46 measured levels of main-group defects in bulk crystals, placed in the middle of such stacks' channels, HSE06 gave a value for 43, and was 0.13 eV off on average (7% of the gap). That missed our marks, but beat predicting no change between like cases. Against 24 measured levels of transition metals placed likewise, HSE06 was 0.18 eV off on average (13% of the gap). That passed our check. Against 9 measured levels in insulators, which are less surely assigned, HSE06 gave a value for 7, and was 0.54 eV off on average (8% of the insulator's calculated gap), mostly too low. That missed our marks, but beat predicting no change between like cases. Against 36 measured valence offsets at insulators, HSE06 was 0.73 eV off on average (36% of their size), mostly too low. That missed our marks, but beat predicting no change between like cases. HSE06's isotropic hyperfine couplings were a median of 22% from 9 measured ones. That missed our marks, but beat predicting no change between like cases."], "members": [{"member": "3.7 Å into the amorphous Si₄O₅N₂ from interface 2, Si(001) under Si₄O₅N₂ (at N138, which was bonded to three Si)", "note": "In HSE06 these two charges are never the lowest together. In HSE06's charge +1 a neighbouring O has moved into the vacant site and left its own, which makes another defect. So a level between such a charge and another joins two different defects.", "HSE06": 0.83, "HISS": 1.1, "TASK": 0.78, "r²SCAN": 0.65}, {"member": "3.0 Å into the amorphous Si₄O₅N₂ from interface 2, Si(001) under Si₄O₅N₂ (at N141, which was bonded to three Si)", "note": "In HSE06's charge +1, 0 and −1 a neighbouring O has moved into the vacant site and left its own, which makes another defect. In HSE06's charge 0 and −1 the defect's rebonding has left Si5 short of a bond, about 4 Å away and 0.8 Å into the Si from interface 2, Si(001) under Si₄O₅N₂. In charge 0 an unpaired electron is centred there. A carrier on such an atom counts as staying at the defect, but the place given and the model of the images don't follow it there. ", "HSE06": 0.6, "HISS": 0.94, "TASK": 0.38, "r²SCAN": 0.37}, {"member": "1.9 Å into the amorphous Si₄O₅N₂ from interface 2, Si(001) under Si₄O₅N₂ (at N123, which was bonded to three Si)", "note": "In HSE06 these two charges are never the lowest together. In HSE06's charge +1 a neighbouring O has moved into the vacant site and left its own, which makes another defect. So a level between such a charge and another joins two different defects. "}, {"member": "1.0 Å into the amorphous Si₄O₅N₂ from interface 2, Si(001) under Si₄O₅N₂ (at N137, which was bonded to three Si)", "note": "In HSE06's charge +1, 0 and −1 a neighbouring O has moved into the vacant site and left its own, which makes another defect.", "HSE06": 1.26, "HISS": 1.59, "TASK": 1.09, "r²SCAN": 0.99}, {"member": "0.1 Å into the amorphous Si₄O₅N₂ from interface 2, Si(001) under Si₄O₅N₂ (at N142, which was bonded to three Si)", "note": "In HSE06 these two charges are never the lowest together. In HSE06's charge +1 and 0 a neighbouring O has moved into the vacant site and left its own, which makes another defect. So a level between such a charge and another joins two different defects. In HSE06 these atoms have left their sites in the clean stack, by up to 2.9 Å: in charge −1, O121. The energies and levels of such a charge include that rearrangement.", "HSE06": 0.72, "HISS": 1.02, "TASK": 0.33, "r²SCAN": 0.48}]}, {"quantity": "the formation energy of charge +1, in eV, with atoms exchanged with their elements and the Fermi level at the valence edge of Si", "methods_and_checks": ["Plane-wave PAW DFT, with waves that fade out about a cutoff of 510 eV and end at 561, the one k-point (¼, ¼, ¼) and 0.01 eV of Gaussian smearing. The meta-GGA r²SCAN and the screened hybrid HSE06 each relaxed all the atoms, at a fixed lattice. Each cell is a periodic stack of 200 to 350 atoms or so, and a charge's images are corrected for in a model of layered dielectrics. Each charge has the lowest form that a search found near that site with the charge kept at the defect. Where a level lies outside the stack's gap, one of its charges is only metastable, and may lie several eV over a form that gives its carrier to the bands. A layer's band edges are calculated apart, in the same functional on a k-mesh, and lined up by the potential at its inner atoms. They are the bulk material's, and lack a thin layer's confinement, though a monolayer's are those of the lone sheet. A crystal's have r²SCAN's shift from spin–orbit coupling, which nothing else has, and a glass's lie in the tails of its bands. Against 10 measured levels of dangling bonds at Si and SiC under SiO₂, HSE06 was 0.58 eV off on average (28% of the gap). That failed our check, as it did no better between like cases than predicting no change. On Si its +1/0 levels were on average 0.31 eV too low (28%), and its 0/−1 levels 0.13 eV too high (12%). On SiC those of a C adatom over a second-layer C, which may not be the measured centre, were 2.01 eV too high (62%). Against 46 measured levels of main-group defects in bulk crystals, placed in the middle of such stacks' channels, HSE06 gave a value for 43, and was 0.13 eV off on average (7% of the gap). That missed our marks, but beat predicting no change between like cases. Against 24 measured levels of transition metals placed likewise, HSE06 was 0.18 eV off on average (13% of the gap). That passed our check. Against 9 measured levels in insulators, which are less surely assigned, HSE06 gave a value for 7, and was 0.54 eV off on average (8% of the insulator's calculated gap), mostly too low. That missed our marks, but beat predicting no change between like cases. Against 36 measured valence offsets at insulators, HSE06 was 0.73 eV off on average (36% of their size), mostly too low. That missed our marks, but beat predicting no change between like cases. HSE06's isotropic hyperfine couplings were a median of 22% from 9 measured ones. That missed our marks, but beat predicting no change between like cases."], "members": [{"member": "3.7 Å into the amorphous Si₄O₅N₂ from interface 2, Si(001) under Si₄O₅N₂ (at N138, which was bonded to three Si)", "note": "In HSE06's charge +1 a neighbouring O has moved into the vacant site and left its own, which makes another defect. So a level between such a charge and another joins two different defects.", "HSE06": 3.15, "HISS": 3.36, "r²SCAN": 3.56}, {"member": "3.0 Å into the amorphous Si₄O₅N₂ from interface 2, Si(001) under Si₄O₅N₂ (at N141, which was bonded to three Si)", "note": "In HSE06's charge +1, 0 and −1 a neighbouring O has moved into the vacant site and left its own, which makes another defect. In HSE06's charge 0 and −1 the defect's rebonding has left Si5 short of a bond, about 4 Å away and 0.8 Å into the Si from interface 2, Si(001) under Si₄O₅N₂. In charge 0 an unpaired electron is centred there. A carrier on such an atom counts as staying at the defect, but the place given and the model of the images don't follow it there. ", "HSE06": 2.79, "HISS": 2.91, "r²SCAN": 3.23}, {"member": "1.9 Å into the amorphous Si₄O₅N₂ from interface 2, Si(001) under Si₄O₅N₂ (at N123, which was bonded to three Si)", "note": "In HSE06's charge +1 a neighbouring O has moved into the vacant site and left its own, which makes another defect. So a level between such a charge and another joins two different defects. ", "HSE06": 2.9, "HISS": 3.1, "r²SCAN": 3.37}, {"member": "1.0 Å into the amorphous Si₄O₅N₂ from interface 2, Si(001) under Si₄O₅N₂ (at N137, which was bonded to three Si)", "note": "In HSE06's charge +1, 0 and −1 a neighbouring O has moved into the vacant site and left its own, which makes another defect.", "HSE06": 2.85, "HISS": 3.05, "r²SCAN": 3.25}, {"member": "0.1 Å into the amorphous Si₄O₅N₂ from interface 2, Si(001) under Si₄O₅N₂ (at N142, which was bonded to three Si)", "note": "In HSE06's charge +1 and 0 a neighbouring O has moved into the vacant site and left its own, which makes another defect. So a level between such a charge and another joins two different defects. In HSE06 these atoms have left their sites in the clean stack, by up to 2.9 Å: in charge −1, O121. The energies and levels of such a charge include that rearrangement.", "HSE06": 2.15, "HISS": 2.24, "r²SCAN": 2.57}], "agreement": {"margin": 0.05, "all methods": {"on_each_member's_sign": {"agree": 5, "disagree": 0}, "on_each_pair's_order": {"agree": 8, "disagree": 0, "too_close_to_tell": 2}}, "HISS against HSE06": {"on_each_member's_sign": {"agree": 5, "disagree": 0}, "on_each_pair's_order": {"agree": 9, "disagree": 0, "too_close_to_tell": 1}, "mean_difference": 0.164, "mean_absolute_difference_as_percent_of_the_mean_size": 5.9, "mean_absolute_difference_in_changes_between_members_as_percent_of_their_mean_size": 15.2}, "r²SCAN against HSE06": {"on_each_member's_sign": {"agree": 5, "disagree": 0}, "on_each_pair's_order": {"agree": 8, "disagree": 0, "too_close_to_tell": 2}, "mean_difference": 0.428, "mean_absolute_difference_as_percent_of_the_mean_size": 15.5, "mean_absolute_difference_in_changes_between_members_as_percent_of_their_mean_size": 8.1}}}, {"quantity": "the formation energy of charge 0, in eV, with atoms exchanged with their elements", "methods_and_checks": ["Plane-wave PAW DFT, with waves that fade out about a cutoff of 510 eV and end at 561, the one k-point (¼, ¼, ¼) and 0.01 eV of Gaussian smearing. The meta-GGA r²SCAN and the screened hybrid HSE06 each relaxed all the atoms, at a fixed lattice. Each cell is a periodic stack of 200 to 350 atoms or so, and a charge's images are corrected for in a model of layered dielectrics. Each charge has the lowest form that a search found near that site with the charge kept at the defect. Where a level lies outside the stack's gap, one of its charges is only metastable, and may lie several eV over a form that gives its carrier to the bands. A layer's band edges are calculated apart, in the same functional on a k-mesh, and lined up by the potential at its inner atoms. They are the bulk material's, and lack a thin layer's confinement, though a monolayer's are those of the lone sheet. A crystal's have r²SCAN's shift from spin–orbit coupling, which nothing else has, and a glass's lie in the tails of its bands. Against 10 measured levels of dangling bonds at Si and SiC under SiO₂, HSE06 was 0.58 eV off on average (28% of the gap). That failed our check, as it did no better between like cases than predicting no change. On Si its +1/0 levels were on average 0.31 eV too low (28%), and its 0/−1 levels 0.13 eV too high (12%). On SiC those of a C adatom over a second-layer C, which may not be the measured centre, were 2.01 eV too high (62%). Against 46 measured levels of main-group defects in bulk crystals, placed in the middle of such stacks' channels, HSE06 gave a value for 43, and was 0.13 eV off on average (7% of the gap). That missed our marks, but beat predicting no change between like cases. Against 24 measured levels of transition metals placed likewise, HSE06 was 0.18 eV off on average (13% of the gap). That passed our check. Against 9 measured levels in insulators, which are less surely assigned, HSE06 gave a value for 7, and was 0.54 eV off on average (8% of the insulator's calculated gap), mostly too low. That missed our marks, but beat predicting no change between like cases. Against 36 measured valence offsets at insulators, HSE06 was 0.73 eV off on average (36% of their size), mostly too low. That missed our marks, but beat predicting no change between like cases. HSE06's isotropic hyperfine couplings were a median of 22% from 9 measured ones. That missed our marks, but beat predicting no change between like cases."], "members": [{"member": "3.7 Å into the amorphous Si₄O₅N₂ from interface 2, Si(001) under Si₄O₅N₂ (at N138, which was bonded to three Si)", "note": "In HSE06's charge +1 a neighbouring O has moved into the vacant site and left its own, which makes another defect. So a level between such a charge and another joins two different defects.", "HSE06": 5.03, "HISS": 5.55, "r²SCAN": 5.11}, {"member": "3.0 Å into the amorphous Si₄O₅N₂ from interface 2, Si(001) under Si₄O₅N₂ (at N141, which was bonded to three Si)", "note": "In HSE06's charge +1, 0 and −1 a neighbouring O has moved into the vacant site and left its own, which makes another defect. In HSE06's charge 0 and −1 the defect's rebonding has left Si5 short of a bond, about 4 Å away and 0.8 Å into the Si from interface 2, Si(001) under Si₄O₅N₂. In charge 0 an unpaired electron is centred there. A carrier on such an atom counts as staying at the defect, but the place given and the model of the images don't follow it there. ", "HSE06": 3.36, "HISS": 3.66, "r²SCAN": 3.43}, {"member": "1.9 Å into the amorphous Si₄O₅N₂ from interface 2, Si(001) under Si₄O₅N₂ (at N123, which was bonded to three Si)", "note": "In HSE06's charge +1 a neighbouring O has moved into the vacant site and left its own, which makes another defect. So a level between such a charge and another joins two different defects. ", "HSE06": 4.71, "HISS": 5.22, "r²SCAN": 4.81}, {"member": "1.0 Å into the amorphous Si₄O₅N₂ from interface 2, Si(001) under Si₄O₅N₂ (at N137, which was bonded to three Si)", "note": "In HSE06's charge +1, 0 and −1 a neighbouring O has moved into the vacant site and left its own, which makes another defect.", "HSE06": 3.33, "HISS": 3.65, "r²SCAN": 3.46}, {"member": "0.1 Å into the amorphous Si₄O₅N₂ from interface 2, Si(001) under Si₄O₅N₂ (at N142, which was bonded to three Si)", "note": "In HSE06's charge +1 and 0 a neighbouring O has moved into the vacant site and left its own, which makes another defect. So a level between such a charge and another joins two different defects. In HSE06 these atoms have left their sites in the clean stack, by up to 2.9 Å: in charge −1, O121. The energies and levels of such a charge include that rearrangement.", "HSE06": 3.2, "HISS": 3.59, "r²SCAN": 3.32}], "agreement": {"margin": 0.05, "all methods": {"on_each_member's_sign": {"agree": 5, "disagree": 0}, "on_each_pair's_order": {"agree": 9, "disagree": 0, "too_close_to_tell": 1}}, "HISS against HSE06": {"on_each_member's_sign": {"agree": 5, "disagree": 0}, "on_each_pair's_order": {"agree": 9, "disagree": 0, "too_close_to_tell": 1}, "mean_difference": 0.408, "mean_absolute_difference_as_percent_of_the_mean_size": 10.4, "mean_absolute_difference_in_changes_between_members_as_percent_of_their_mean_size": 12.5}, "r²SCAN against HSE06": {"on_each_member's_sign": {"agree": 5, "disagree": 0}, "on_each_pair's_order": {"agree": 9, "disagree": 0, "too_close_to_tell": 1}, "mean_difference": 0.1, "mean_absolute_difference_as_percent_of_the_mean_size": 2.5, "mean_absolute_difference_in_changes_between_members_as_percent_of_their_mean_size": 3.2}}}, {"quantity": "the formation energy of charge −1, in eV, with atoms exchanged with their elements and the Fermi level at the valence edge of Si", "methods_and_checks": ["Plane-wave PAW DFT, with waves that fade out about a cutoff of 510 eV and end at 561, the one k-point (¼, ¼, ¼) and 0.01 eV of Gaussian smearing. The meta-GGA r²SCAN and the screened hybrid HSE06 each relaxed all the atoms, at a fixed lattice. Each cell is a periodic stack of 200 to 350 atoms or so, and a charge's images are corrected for in a model of layered dielectrics. Each charge has the lowest form that a search found near that site with the charge kept at the defect. Where a level lies outside the stack's gap, one of its charges is only metastable, and may lie several eV over a form that gives its carrier to the bands. A layer's band edges are calculated apart, in the same functional on a k-mesh, and lined up by the potential at its inner atoms. They are the bulk material's, and lack a thin layer's confinement, though a monolayer's are those of the lone sheet. A crystal's have r²SCAN's shift from spin–orbit coupling, which nothing else has, and a glass's lie in the tails of its bands. Against 10 measured levels of dangling bonds at Si and SiC under SiO₂, HSE06 was 0.58 eV off on average (28% of the gap). That failed our check, as it did no better between like cases than predicting no change. On Si its +1/0 levels were on average 0.31 eV too low (28%), and its 0/−1 levels 0.13 eV too high (12%). On SiC those of a C adatom over a second-layer C, which may not be the measured centre, were 2.01 eV too high (62%). Against 46 measured levels of main-group defects in bulk crystals, placed in the middle of such stacks' channels, HSE06 gave a value for 43, and was 0.13 eV off on average (7% of the gap). That missed our marks, but beat predicting no change between like cases. Against 24 measured levels of transition metals placed likewise, HSE06 was 0.18 eV off on average (13% of the gap). That passed our check. Against 9 measured levels in insulators, which are less surely assigned, HSE06 gave a value for 7, and was 0.54 eV off on average (8% of the insulator's calculated gap), mostly too low. That missed our marks, but beat predicting no change between like cases. Against 36 measured valence offsets at insulators, HSE06 was 0.73 eV off on average (36% of their size), mostly too low. That missed our marks, but beat predicting no change between like cases. HSE06's isotropic hyperfine couplings were a median of 22% from 9 measured ones. That missed our marks, but beat predicting no change between like cases."], "members": [{"member": "3.7 Å into the amorphous Si₄O₅N₂ from interface 2, Si(001) under Si₄O₅N₂ (at N138, which was bonded to three Si)", "note": "In HSE06's charge +1 a neighbouring O has moved into the vacant site and left its own, which makes another defect. So a level between such a charge and another joins two different defects.", "HSE06": 5.86, "HISS": 6.64, "r²SCAN": 5.77}, {"member": "3.0 Å into the amorphous Si₄O₅N₂ from interface 2, Si(001) under Si₄O₅N₂ (at N141, which was bonded to three Si)", "note": "In HSE06's charge +1, 0 and −1 a neighbouring O has moved into the vacant site and left its own, which makes another defect. In HSE06's charge 0 and −1 the defect's rebonding has left Si5 short of a bond, about 4 Å away and 0.8 Å into the Si from interface 2, Si(001) under Si₄O₅N₂. In charge 0 an unpaired electron is centred there. A carrier on such an atom counts as staying at the defect, but the place given and the model of the images don't follow it there. ", "HSE06": 3.96, "HISS": 4.6, "r²SCAN": 3.8}, {"member": "1.9 Å into the amorphous Si₄O₅N₂ from interface 2, Si(001) under Si₄O₅N₂ (at N123, which was bonded to three Si)", "note": "In HSE06's charge +1 a neighbouring O has moved into the vacant site and left its own, which makes another defect. So a level between such a charge and another joins two different defects. ", "HSE06": 6.15, "HISS": 6.98, "r²SCAN": 5.97}, {"member": "1.0 Å into the amorphous Si₄O₅N₂ from interface 2, Si(001) under Si₄O₅N₂ (at N137, which was bonded to three Si)", "note": "In HSE06's charge +1, 0 and −1 a neighbouring O has moved into the vacant site and left its own, which makes another defect.", "HSE06": 4.58, "HISS": 5.25, "r²SCAN": 4.45}, {"member": "0.1 Å into the amorphous Si₄O₅N₂ from interface 2, Si(001) under Si₄O₅N₂ (at N142, which was bonded to three Si)", "note": "In HSE06's charge +1 and 0 a neighbouring O has moved into the vacant site and left its own, which makes another defect. So a level between such a charge and another joins two different defects. In HSE06 these atoms have left their sites in the clean stack, by up to 2.9 Å: in charge −1, O121. The energies and levels of such a charge include that rearrangement.", "HSE06": 3.93, "HISS": 4.62, "r²SCAN": 3.8}], "agreement": {"margin": 0.05, "all methods": {"on_each_member's_sign": {"agree": 5, "disagree": 0}, "on_each_pair's_order": {"agree": 9, "disagree": 0, "too_close_to_tell": 1}}, "HISS against HSE06": {"on_each_member's_sign": {"agree": 5, "disagree": 0}, "on_each_pair's_order": {"agree": 9, "disagree": 0, "too_close_to_tell": 1}, "mean_difference": 0.722, "mean_absolute_difference_as_percent_of_the_mean_size": 14.7, "mean_absolute_difference_in_changes_between_members_as_percent_of_their_mean_size": 7.7}, "r²SCAN against HSE06": {"on_each_member's_sign": {"agree": 5, "disagree": 0}, "on_each_pair's_order": {"agree": 9, "disagree": 0, "too_close_to_tell": 1}, "mean_difference": -0.138, "mean_absolute_difference_as_percent_of_the_mean_size": 2.8, "mean_absolute_difference_in_changes_between_members_as_percent_of_their_mean_size": 3.3}}}]}